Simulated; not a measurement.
{"material": "amorphous Si₃N₄ on 4H-SiC", "family": "amorphous insulators on GaN and silicon carbide", "design": {"channel": "4H-SiC", "host": "Si", "guest": "Si", "share": 0.4, "nitrogen": 1}, "what": "one periodic stack of partly crystallised Si₃N₄ and 4H-SiC(0001), with two interfaces", "formula": "C120H24N80Si174", "method": "Quenched from the melt with the learned potential PET-MAD, and partly relaxed in r²SCAN with the channel's inner planes held. The barriers use this stack's line-up, HSE06 edges for the channel, and dielectric-dependent PBE0 edges for the vibrating glass. The channel is two mirrored halves, whose backs are capped with hydrogen and face each other across a gap.", "check_against_measurements": {"summary": "Barriers for holes were compared with 18 photoemission values from three groups, mostly of simple oxides on GaN. A change of insulator within one group's values was 0.63 eV off, against 1.03 eV for predicting no change, but among the metal oxides alone it was hardly better than predicting no change. Barriers for electrons failed the same check (1.6 eV off, no better than no change), and oxynitrides, the interface's own dipole and the other properties are unchecked.", "properties": {"barrier for holes": {"bar": "missed, with an error in a change of 0.63 eV, where 0.5 was allowed and predicting no change gives 1.03", "least_change_taken_as_resolved": "0.65 eV"}}, "failed": {"barrier for electrons": "an error in a change of 1.63 eV, against a bar of 0.50 and 1.60 for predicting no change"}}, "known_limit": "Against 12 measured cases on GaN and SiC, ten of this method's conduction edges were within about 0.8 eV, as often high as low. MgO's was about 3 eV too low, and that of an oxide of Al and Ti 1.5 eV too high. So a change in the barrier for electrons between insulators was no better than predicting none.", "caveats": ["By our own rule, a cell is partly crystallised if its cations' strongest Bragg peak is over half a perfect crystal's. Glassy ones have 0.15 to 0.4 of it, and some lie between.", "The hybrid's gaps of these glasses can miss those of real films by about 2 eV either way. Silica's is 9.9 eV against a measured 8.9 (Afanas'ev and Stesmans, 2000), and MgO's barriers on GaN are 2.3 eV for holes and 0.1 for electrons, against a measured 1.2 and 2.8 (Supardan and colleagues, 2019)."], "quench_ps": 13.8, "partly_crystallised": true, "strongest_bragg_peak_of_the_cations": 0.501, "barriers_ev": {"electrons": 1.963, "holes": -0.446}, "r2scan_gap_at_one_k_point_ev": 1.082, "largest_force_left_ev_angstrom": 0.05, "structure_from_learned_potential": {"lattice_angstrom": [[9.228, 5.328, 0.0], [-9.228, 5.328, 0.0], [0.0, 0.0, 44.772]], "sites_fractional": [["Si", 0.9944, 0.4943, 0.6106], ["Si", 0.1518, 0.8292, 0.6131], ["Si", 0.9981, 0.9996, 0.6115], ["Si", 0.1579, 0.3259, 0.6123], ["Si", 0.3278, 0.6668, 0.6123], ["Si", 0.3281, 0.1697, 0.6125], ["Si", 0.4955, 0.4989, 0.6111], ["Si", 0.6564, 0.8322, 0.6126], ["Si", 0.4985, 0.0054, 0.6127], ["Si", 0.6581, 0.3316, 0.6112], ["Si", 0.8224, 0.668, 0.6119], ["Si", 0.8266, 0.1685, 0.6122], ["C", 0.1614, 0.6668, 0.5983], ["C", 0.326, 0.9986, 0.6006], ["C", 0.1627, 0.1653, 0.5971], ["C", 0.3263, 0.4982, 0.5995], ["C", 0.4932, 0.8352, 0.5983], ["C", 0.494, 0.3327, 0.597], ["C", 0.6585, 0.6676, 0.5972], ["C", 0.8276, 0.9995, 0.5999], ["C", 0.662, 0.1674, 0.5972], ["C", 0.8278, 0.5004, 0.5991], ["C", 0.9915, 0.831, 0.5973], ["C", 0.9948, 0.3294, 0.597], ["Si", 0.1662, 0.6672, 0.5559], ["Si", 0.3319, 0.9996, 0.5567], ["Si", 0.1662, 0.1666, 0.5555], ["Si", 0.3319, 0.4997, 0.5562], ["Si", 0.4989, 0.8337, 0.5559], ["Si", 0.4989, 0.3331, 0.5554], ["Si", 0.6655, 0.6671, 0.5555], ["Si", 0.8323, 0.9998, 0.5565], ["Si", 0.666, 0.1666, 0.5555], ["Si", 0.8323, 0.5002, 0.5561], ["Si", 0.9988, 0.8328, 0.5556], ["Si", 0.9992, 0.3323, 0.5554], ["C", 0.1667, 0.5, 0.5419], ["C", 0.3333, 0.8333, 0.5419], ["C", 0.1667, 1.0, 0.5419], ["C", 0.3333, 0.3333, 0.5419], ["C", 0.5, 0.6667, 0.5419], ["C", 0.5, 0.1667, 0.5419], ["C", 0.6667, 0.5, 0.5419], ["C", 0.8333, 0.8333, 0.5419], ["C", 0.6667, 1.0, 0.5419], ["C", 0.8333, 0.3333, 0.5419], ["C", 0.0, 0.6667, 0.5419], ["C", 0.0, 0.1667, 0.5419], ["Si", 0.1667, 0.5, 0.4996], ["Si", 0.3333, 0.8333, 0.4996], ["Si", 0.1667, 1.0, 0.4996], ["Si", 0.3333, 0.3333, 0.4996], ["Si", 0.5, 0.6667, 0.4996], ["Si", 0.5, 0.1667, 0.4996], ["Si", 0.6667, 0.5, 0.4996], ["Si", 0.8333, 0.8333, 0.4996], ["Si", 0.6667, 1.0, 0.4996], ["Si", 0.8333, 0.3333, 0.4996], ["Si", 0.0, 0.6667, 0.4996], ["Si", 0.0, 0.1667, 0.4996], ["C", 0.1667, 0.6667, 0.4855], ["C", 0.3333, 0.0, 0.4855], ["C", 0.1667, 0.1667, 0.4855], ["C", 0.3333, 0.5, 0.4855], ["C", 0.5, 0.8333, 0.4855], ["C", 0.5, 0.3333, 0.4855], ["C", 0.6667, 0.6667, 0.4855], ["C", 0.8333, 0.0, 0.4855], ["C", 0.6667, 0.1667, 0.4855], ["C", 0.8333, 0.5, 0.4855], ["C", 0.0, 0.8333, 0.4855], ["C", 0.0, 0.3333, 0.4855], ["Si", 0.1667, 0.6667, 0.4434], ["Si", 0.3333, 0.0, 0.4434], ["Si", 0.1667, 0.1667, 0.4434], ["Si", 0.3333, 0.5, 0.4434], ["Si", 0.5, 0.8333, 0.4434], ["Si", 0.5, 0.3333, 0.4434], ["Si", 0.6667, 0.6667, 0.4434], ["Si", 0.8333, 0.0, 0.4434], ["Si", 0.6667, 0.1667, 0.4434], ["Si", 0.8333, 0.5, 0.4434], ["Si", 0.0, 0.8333, 0.4434], ["Si", 0.0, 0.3333, 0.4434], ["C", 1.0, 0.5, 0.4294], ["C", 0.1667, 0.8333, 0.4294], ["C", 0.0, 0.0, 0.4294], ["C", 0.1667, 0.3333, 0.4294], ["C", 0.3333, 0.6667, 0.4294], ["C", 0.3333, 0.1667, 0.4294], ["C", 0.5, 0.5, 0.4294], ["C", 0.6667, 0.8333, 0.4294], ["C", 0.5, 1.0, 0.4294], ["C", 0.6667, 0.3333, 0.4294], ["C", 0.8333, 0.6667, 0.4294], ["C", 0.8333, 0.1667, 0.4294], ["Si", 1.0, 0.5, 0.3871], ["Si", 0.1667, 0.8333, 0.3871], ["Si", 0.0, 0.0, 0.3871], ["Si", 0.1667, 0.3333, 0.3871], ["Si", 0.3333, 0.6667, 0.3871], ["Si", 0.3333, 0.1667, 0.3871], ["Si", 0.5, 0.5, 0.3871], ["Si", 0.6667, 0.8333, 0.3871], ["Si", 0.5, 1.0, 0.3871], ["Si", 0.6667, 0.3333, 0.3871], ["Si", 0.8333, 0.6667, 0.3871], ["Si", 0.8333, 0.1667, 0.3871], ["C", 0.1667, 0.6667, 0.373], ["C", 0.3333, 0.0, 0.373], ["C", 0.1667, 0.1667, 0.373], ["C", 0.3333, 0.5, 0.373], ["C", 0.5, 0.8333, 0.373], ["C", 0.5, 0.3333, 0.373], ["C", 0.6667, 0.6667, 0.373], ["C", 0.8333, 0.0, 0.373], ["C", 0.6667, 0.1667, 0.373], ["C", 0.8333, 0.5, 0.373], ["C", 0.0, 0.8333, 0.373], ["C", 0.0, 0.3333, 0.373], ["H", 0.1667, 0.6667, 0.3491], ["H", 0.3333, 0.0, 0.3491], ["H", 0.1667, 0.1667, 0.3491], ["H", 0.3333, 0.5, 0.3491], ["H", 0.5, 0.8333, 0.3491], ["H", 0.5, 0.3333, 0.3491], ["H", 0.6667, 0.6667, 0.3491], ["H", 0.8333, 0.0, 0.3491], ["H", 0.6667, 0.1667, 0.3491], ["H", 0.8333, 0.5, 0.3491], ["H", 0.0, 0.8333, 0.3491], ["H", 0.0, 0.3333, 0.3491], ["Si", 0.0072, 0.5048, 0.0004], ["Si", 0.1757, 0.8415, 0.9994], ["Si", 0.0074, 0.0066, 0.0004], ["Si", 0.1731, 0.3369, 0.0009], ["Si", 0.338, 0.6719, 0.0006], ["Si", 0.34, 0.1724, 0.0009], ["Si", 0.5086, 0.5043, 0.0008], ["Si", 0.6728, 0.8396, 0.0011], ["Si", 0.5058, 0.0025, 0.9996], ["Si", 0.678, 0.3412, 0.9985], ["Si", 0.8389, 0.6745, 0.0004], ["Si", 0.8422, 0.1712, 0.9999], ["C", 0.1711, 0.6727, 0.0142], ["C", 0.3408, 0.0059, 0.0141], ["C", 0.1717, 0.1707, 0.0145], ["C", 0.3392, 0.5038, 0.0135], ["C", 0.5047, 0.8365, 0.0145], ["C", 0.5084, 0.3366, 0.014], ["C", 0.6713, 0.6718, 0.0148], ["C", 0.8414, 0.0059, 0.0146], ["C", 0.6738, 0.1714, 0.0123], ["C", 0.8406, 0.507, 0.0138], ["C", 0.0073, 0.8399, 0.0131], ["C", 0.0062, 0.3364, 0.0144], ["Si", 0.1671, 0.668, 0.0563], ["Si", 0.3349, 0.0009, 0.0563], ["Si", 0.1669, 0.1671, 0.0567], ["Si", 0.3343, 0.5008, 0.0562], ["Si", 0.5004, 0.8335, 0.0565], ["Si", 0.5019, 0.3335, 0.0562], ["Si", 0.6669, 0.6672, 0.0566], ["Si", 0.835, 0.0013, 0.0566], ["Si", 0.6677, 0.1677, 0.0557], ["Si", 0.8344, 0.5012, 0.0561], ["Si", 0.0013, 0.8343, 0.0561], ["Si", 0.0008, 0.3334, 0.0565], ["C", 0.1667, 0.5, 0.0702], ["C", 0.3333, 0.8333, 0.0702], ["C", 0.1667, 1.0, 0.0702], ["C", 0.3333, 0.3333, 0.0702], ["C", 0.5, 0.6667, 0.0702], ["C", 0.5, 0.1667, 0.0702], ["C", 0.6667, 0.5, 0.0702], ["C", 0.8333, 0.8333, 0.0702], ["C", 0.6667, 1.0, 0.0702], ["C", 0.8333, 0.3333, 0.0702], ["C", 0.0, 0.6667, 0.0702], ["C", 0.0, 0.1667, 0.0702], ["Si", 0.1667, 0.5, 0.1125], ["Si", 0.3333, 0.8333, 0.1125], ["Si", 0.1667, 1.0, 0.1125], ["Si", 0.3333, 0.3333, 0.1125], ["Si", 0.5, 0.6667, 0.1125], ["Si", 0.5, 0.1667, 0.1125], ["Si", 0.6667, 0.5, 0.1125], ["Si", 0.8333, 0.8333, 0.1125], ["Si", 0.6667, 1.0, 0.1125], ["Si", 0.8333, 0.3333, 0.1125], ["Si", 0.0, 0.6667, 0.1125], ["Si", 0.0, 0.1667, 0.1125], ["C", 0.1667, 0.6667, 0.1266], ["C", 0.3333, 0.0, 0.1266], ["C", 0.1667, 0.1667, 0.1266], ["C", 0.3333, 0.5, 0.1266], ["C", 0.5, 0.8333, 0.1266], ["C", 0.5, 0.3333, 0.1266], ["C", 0.6667, 0.6667, 0.1266], ["C", 0.8333, 0.0, 0.1266], ["C", 0.6667, 0.1667, 0.1266], ["C", 0.8333, 0.5, 0.1266], ["C", 0.0, 0.8333, 0.1266], ["C", 0.0, 0.3333, 0.1266], ["Si", 0.1667, 0.6667, 0.1687], ["Si", 0.3333, 0.0, 0.1687], ["Si", 0.1667, 0.1667, 0.1687], ["Si", 0.3333, 0.5, 0.1687], ["Si", 0.5, 0.8333, 0.1687], ["Si", 0.5, 0.3333, 0.1687], ["Si", 0.6667, 0.6667, 0.1687], ["Si", 0.8333, 0.0, 0.1687], ["Si", 0.6667, 0.1667, 0.1687], ["Si", 0.8333, 0.5, 0.1687], ["Si", 0.0, 0.8333, 0.1687], ["Si", 0.0, 0.3333, 0.1687], ["C", 1.0, 0.5, 0.1827], ["C", 0.1667, 0.8333, 0.1827], ["C", 0.0, 0.0, 0.1827], ["C", 0.1667, 0.3333, 0.1827], ["C", 0.3333, 0.6667, 0.1827], ["C", 0.3333, 0.1667, 0.1827], ["C", 0.5, 0.5, 0.1827], ["C", 0.6667, 0.8333, 0.1827], ["C", 0.5, 1.0, 0.1827], ["C", 0.6667, 0.3333, 0.1827], ["C", 0.8333, 0.6667, 0.1827], ["C", 0.8333, 0.1667, 0.1827], ["Si", 1.0, 0.5, 0.2249], ["Si", 0.1667, 0.8333, 0.2249], ["Si", 0.0, 0.0, 0.2249], ["Si", 0.1667, 0.3333, 0.2249], ["Si", 0.3333, 0.6667, 0.2249], ["Si", 0.3333, 0.1667, 0.2249], ["Si", 0.5, 0.5, 0.2249], ["Si", 0.6667, 0.8333, 0.2249], ["Si", 0.5, 1.0, 0.2249], ["Si", 0.6667, 0.3333, 0.2249], ["Si", 0.8333, 0.6667, 0.2249], ["Si", 0.8333, 0.1667, 0.2249], ["C", 0.1667, 0.6667, 0.239], ["C", 0.3333, 0.0, 0.239], ["C", 0.1667, 0.1667, 0.239], ["C", 0.3333, 0.5, 0.239], ["C", 0.5, 0.8333, 0.239], ["C", 0.5, 0.3333, 0.239], ["C", 0.6667, 0.6667, 0.239], ["C", 0.8333, 0.0, 0.239], ["C", 0.6667, 0.1667, 0.239], ["C", 0.8333, 0.5, 0.239], ["C", 0.0, 0.8333, 0.239], ["C", 0.0, 0.3333, 0.239], ["H", 0.1667, 0.6667, 0.2629], ["H", 0.3333, 0.0, 0.2629], ["H", 0.1667, 0.1667, 0.2629], ["H", 0.3333, 0.5, 0.2629], ["H", 0.5, 0.8333, 0.2629], ["H", 0.5, 0.3333, 0.2629], ["H", 0.6667, 0.6667, 0.2629], ["H", 0.8333, 0.0, 0.2629], ["H", 0.6667, 0.1667, 0.2629], ["H", 0.8333, 0.5, 0.2629], ["H", 0.0, 0.8333, 0.2629], ["H", 0.0, 0.3333, 0.2629], ["N", 0.4182, 0.8696, 0.7597], ["N", 0.181, 0.3408, 0.9599], ["N", 0.6914, 0.2277, 0.7039], ["N", 0.2377, 0.0322, 0.9077], ["N", 0.1499, 0.14, 0.7049], ["N", 0.4324, 0.1007, 0.7377], ["N", 0.2946, 0.6397, 0.8567], ["Si", 0.0766, 0.9511, 0.7235], ["Si", 0.6603, 0.9904, 0.8321], ["N", 0.9425, 0.6417, 0.7786], ["Si", 0.6659, 0.8515, 0.8926], ["N", 0.8128, 0.8345, 0.9093], ["Si", 0.0857, 0.6473, 0.7279], ["N", 0.066, 0.3284, 0.8581], ["N", 0.1543, 0.5951, 0.757], ["N", 0.6115, 0.6555, 0.7021], ["Si", 0.0034, 0.2907, 0.7767], ["Si", 0.3187, 0.6327, 0.6943], ["Si", 0.311, 0.794, 0.84], ["Si", 0.8446, 0.6996, 0.8974], ["Si", 0.1377, 0.6547, 0.6618], ["Si", 0.4161, 0.498, 0.7841], ["Si", 0.3605, 0.342, 0.9465], ["Si", 0.6941, 0.5725, 0.8318], ["N", 0.1313, 0.2798, 0.7549], ["Si", 0.3661, 0.9163, 0.7277], ["N", 0.8871, 0.3518, 0.9082], ["Si", 0.8088, 0.5382, 0.751], ["N", 0.843, 0.6922, 0.8582], ["N", 0.6685, 0.968, 0.794], ["N", 0.6303, 0.3093, 0.6494], ["N", 0.7686, 0.6736, 0.7499], ["N", 0.0057, 0.0128, 0.851], ["N", 0.5449, 0.5138, 0.8573], ["Si", 0.5307, 0.5238, 0.895], ["Si", 0.8052, 0.0535, 0.7691], ["Si", 0.6831, 0.5141, 0.9474], ["Si", 0.1757, 0.5119, 0.9474], ["Si", 0.4726, 0.4834, 0.7175], ["N", 0.5157, 0.4987, 0.6495], ["N", 0.6918, 0.5458, 0.9103], ["N", 0.015, 0.7251, 0.9001], ["Si", 0.313, 0.7048, 0.7753], ["N", 0.4797, 0.9441, 0.8386], ["N", 0.3106, 0.4738, 0.7041], ["Si", 0.8557, 0.8677, 0.8419], ["Si", 0.3815, 0.1102, 0.7749], ["N", 0.1058, 0.7911, 0.6522], ["Si", 0.16, 0.1544, 0.6657], ["N", 0.6975, 0.8672, 0.9632], ["N", 0.6202, 0.8076, 0.6515], ["N", 0.7969, 0.7604, 0.8097], ["N", 0.82, 0.6833, 0.962], ["Si", 0.8267, 0.8392, 0.9469], ["Si", 0.098, 0.1174, 0.7748], ["Si", 0.3432, 0.8368, 0.9466], ["N", 0.4028, 0.3514, 0.9102], ["N", 0.1746, 0.8498, 0.7257], ["N", 0.3166, 0.6717, 0.9622], ["N", 0.906, 0.5036, 0.7254], ["Si", 0.1514, 0.3033, 0.7174], ["N", 0.7113, 0.3715, 0.9594], ["N", 0.0113, 0.0071, 0.9579], ["Si", 0.9951, 0.3245, 0.664], ["Si", 0.1996, 0.019, 0.9449], ["N", 0.9245, 0.8429, 0.7022], ["Si", 0.3898, 0.3962, 0.8369], ["N", 0.1838, 0.8272, 0.8565], ["N", 0.0451, 0.1973, 0.9052], ["N", 0.5097, 0.1702, 0.8017], ["Si", 0.9659, 0.8282, 0.6653], ["N", 0.8081, 0.6952, 0.6503], ["Si", 0.851, 0.3685, 0.8315], ["N", 0.2849, 0.4434, 0.8146], ["N", 0.5139, 0.484, 0.9625], ["Si", 0.334, 0.6572, 0.8939], ["Si", 0.6055, 0.3512, 0.7943], ["Si", 0.0608, 0.5911, 0.7903], ["N", 0.4318, 0.4333, 0.752], ["N", 0.7061, 0.8833, 0.8541], ["N", 0.3204, 0.1777, 0.9623], ["N", 0.3289, 0.1971, 0.6513], ["N", 0.3166, 0.806, 0.9092], ["N", 0.5289, 0.017, 0.652], ["Si", 0.5709, 0.2649, 0.7248], ["Si", 0.8566, 0.355, 0.9434], ["N", 0.2042, 0.8716, 0.9606], ["Si", 0.8616, 0.3144, 0.7218], ["N", 0.8251, 0.1978, 0.6508], ["N", 0.957, 0.1237, 0.7927], ["N", 0.5141, 0.3571, 0.7016], ["N", 0.2739, 0.2509, 0.859], ["Si", 0.537, 0.1311, 0.8398], ["N", 0.5072, 0.9797, 0.9611], ["N", 0.3235, 0.6928, 0.6524], ["N", 0.6612, 0.3698, 0.7571], ["N", 0.2483, 0.1263, 0.7862], ["N", 0.7198, 0.9037, 0.7434], ["N", 0.0003, 0.3115, 0.7021], ["N", 0.4863, 0.1862, 0.8687], ["N", 0.0043, 0.9424, 0.7588], ["N", 0.8451, 0.1719, 0.959], ["Si", 0.0093, 0.679, 0.8615], ["N", 0.0028, 0.4125, 0.8028], ["N", 0.5242, 0.4509, 0.806], ["N", 0.4362, 0.8263, 0.7019], ["N", 0.0135, 0.4839, 0.9623], ["N", 0.1919, 0.504, 0.9103], ["N", 0.7268, 0.1833, 0.8373], ["N", 0.1571, 0.621, 0.6972], ["Si", 0.0128, 0.1716, 0.9415], ["Si", 0.569, 0.8458, 0.7673], ["Si", 0.1597, 0.4833, 0.8363], ["Si", 0.1965, 0.8592, 0.8944], ["Si", 0.6701, 0.187, 0.6658], ["Si", 0.0882, 0.1768, 0.8649], ["N", 0.0186, 0.487, 0.6486], ["N", 0.5054, 0.6752, 0.9004], ["Si", 0.7565, 0.7798, 0.7233], ["Si", 0.3581, 0.1988, 0.8856], ["N", 0.6597, 0.9857, 0.909], ["Si", 0.493, 0.8532, 0.6652], ["Si", 0.0323, 0.3541, 0.8946], ["N", 0.4547, 0.6741, 0.7792], ["N", 0.848, 0.2257, 0.755], ["N", 0.1277, 0.2908, 0.6508], ["N", 0.0265, 0.9967, 0.6495], ["Si", 0.6406, 0.664, 0.6643], ["Si", 0.6659, 0.9965, 0.9448], ["N", 0.739, 0.437, 0.8205], ["Si", 0.4958, 0.3379, 0.6638], ["N", 0.994, 0.5241, 0.8482], ["N", 0.2242, 0.7067, 0.8069], ["Si", 0.8892, 0.7746, 0.7778]]}, "structure_after_r2scan": {"lattice_angstrom": [[9.228, 5.328, 0.0], [-9.228, 5.328, 0.0], [0.0, 0.0, 44.772]], "sites_fractional": [["Si", 0.9953, 0.4925, 0.6108], ["Si", 0.1523, 0.8269, 0.6132], ["Si", 0.9992, 0.9976, 0.6116], ["Si", 0.1581, 0.3237, 0.6122], ["Si", 0.3286, 0.6655, 0.612], ["Si", 0.3286, 0.1679, 0.6124], ["Si", 0.4964, 0.4966, 0.6111], ["Si", 0.657, 0.8298, 0.6125], ["Si", 0.4995, 0.0032, 0.6128], ["Si", 0.6584, 0.3289, 0.6113], ["Si", 0.8232, 0.6664, 0.6118], ["Si", 0.8274, 0.1673, 0.6122], ["C", 0.1618, 0.6651, 0.598], ["C", 0.3268, 0.9968, 0.6007], ["C", 0.1632, 0.1636, 0.5969], ["C", 0.3271, 0.4965, 0.5995], ["C", 0.4942, 0.8335, 0.598], ["C", 0.4947, 0.3308, 0.5967], ["C", 0.6591, 0.6655, 0.597], ["C", 0.8286, 0.9979, 0.6], ["C", 0.6625, 0.1654, 0.597], ["C", 0.8283, 0.4986, 0.5992], ["C", 0.9923, 0.8294, 0.597], ["C", 0.9953, 0.328, 0.5968], ["Si", 0.1661, 0.6669, 0.5559], ["Si", 0.332, 0.9992, 0.5568], ["Si", 0.1663, 0.1663, 0.5555], ["Si", 0.332, 0.4993, 0.5564], ["Si", 0.499, 0.8336, 0.5559], ["Si", 0.4989, 0.3327, 0.5554], ["Si", 0.6655, 0.6668, 0.5555], ["Si", 0.8325, 0.9996, 0.5566], ["Si", 0.666, 0.1663, 0.5555], ["Si", 0.8324, 0.4999, 0.5563], ["Si", 0.9988, 0.8325, 0.5556], ["Si", 0.9992, 0.332, 0.5554], ["C", 0.1667, 0.5, 0.5419], ["C", 0.3333, 0.8333, 0.5419], ["C", 0.1667, 1.0, 0.5419], ["C", 0.3333, 0.3333, 0.5419], ["C", 0.5, 0.6667, 0.5419], ["C", 0.5, 0.1667, 0.5419], ["C", 0.6667, 0.5, 0.5419], ["C", 0.8333, 0.8333, 0.5419], ["C", 0.6667, 1.0, 0.5419], ["C", 0.8333, 0.3333, 0.5419], ["C", 0.0, 0.6667, 0.5419], ["C", 0.0, 0.1667, 0.5419], ["Si", 0.1667, 0.5, 0.4996], ["Si", 0.3333, 0.8333, 0.4996], ["Si", 0.1667, 1.0, 0.4996], ["Si", 0.3333, 0.3333, 0.4996], ["Si", 0.5, 0.6667, 0.4996], ["Si", 0.5, 0.1667, 0.4996], ["Si", 0.6667, 0.5, 0.4996], ["Si", 0.8333, 0.8333, 0.4996], ["Si", 0.6667, 1.0, 0.4996], ["Si", 0.8333, 0.3333, 0.4996], ["Si", 0.0, 0.6667, 0.4996], ["Si", 0.0, 0.1667, 0.4996], ["C", 0.1667, 0.6667, 0.4855], ["C", 0.3333, 0.0, 0.4855], ["C", 0.1667, 0.1667, 0.4855], ["C", 0.3333, 0.5, 0.4855], ["C", 0.5, 0.8333, 0.4855], ["C", 0.5, 0.3333, 0.4855], ["C", 0.6667, 0.6667, 0.4855], ["C", 0.8333, 0.0, 0.4855], ["C", 0.6667, 0.1667, 0.4855], ["C", 0.8333, 0.5, 0.4855], ["C", 0.0, 0.8333, 0.4855], ["C", 0.0, 0.3333, 0.4855], ["Si", 0.1667, 0.6667, 0.4434], ["Si", 0.3333, 0.0, 0.4434], ["Si", 0.1667, 0.1667, 0.4434], ["Si", 0.3333, 0.5, 0.4434], ["Si", 0.5, 0.8333, 0.4434], ["Si", 0.5, 0.3333, 0.4434], ["Si", 0.6667, 0.6667, 0.4434], ["Si", 0.8333, 0.0, 0.4434], ["Si", 0.6667, 0.1667, 0.4434], ["Si", 0.8333, 0.5, 0.4434], ["Si", 0.0, 0.8333, 0.4434], ["Si", 0.0, 0.3333, 0.4434], ["C", 1.0, 0.5, 0.4294], ["C", 0.1667, 0.8333, 0.4294], ["C", 0.0, 0.0, 0.4294], ["C", 0.1667, 0.3333, 0.4294], ["C", 0.3333, 0.6667, 0.4294], ["C", 0.3333, 0.1667, 0.4294], ["C", 0.5, 0.5, 0.4294], ["C", 0.6667, 0.8333, 0.4294], ["C", 0.5, 1.0, 0.4294], ["C", 0.6667, 0.3333, 0.4294], ["C", 0.8333, 0.6667, 0.4294], ["C", 0.8333, 0.1667, 0.4294], ["Si", 1.0, 0.5, 0.3871], ["Si", 0.1667, 0.8333, 0.3871], ["Si", 0.0, 0.0, 0.3871], ["Si", 0.1667, 0.3333, 0.3871], ["Si", 0.3333, 0.6667, 0.3871], ["Si", 0.3333, 0.1667, 0.3871], ["Si", 0.5, 0.5, 0.3871], ["Si", 0.6667, 0.8333, 0.3871], ["Si", 0.5, 1.0, 0.3871], ["Si", 0.6667, 0.3333, 0.3871], ["Si", 0.8333, 0.6667, 0.3871], ["Si", 0.8333, 0.1667, 0.3871], ["C", 0.1667, 0.6667, 0.373], ["C", 0.3333, 0.0, 0.373], ["C", 0.1667, 0.1667, 0.373], ["C", 0.3333, 0.5, 0.373], ["C", 0.5, 0.8333, 0.373], ["C", 0.5, 0.3333, 0.373], ["C", 0.6667, 0.6667, 0.373], ["C", 0.8333, 0.0, 0.373], ["C", 0.6667, 0.1667, 0.373], ["C", 0.8333, 0.5, 0.373], ["C", 0.0, 0.8333, 0.373], ["C", 0.0, 0.3333, 0.373], ["H", 0.1667, 0.6667, 0.3491], ["H", 0.3333, 0.0, 0.3491], ["H", 0.1667, 0.1667, 0.3491], ["H", 0.3333, 0.5, 0.3491], ["H", 0.5, 0.8333, 0.3491], ["H", 0.5, 0.3333, 0.3491], ["H", 0.6667, 0.6667, 0.3491], ["H", 0.8333, 0.0, 0.3491], ["H", 0.6667, 0.1667, 0.3491], ["H", 0.8333, 0.5, 0.3491], ["H", 0.0, 0.8333, 0.3491], ["H", 0.0, 0.3333, 0.3491], ["Si", 0.0061, 0.502, 0.0002], ["Si", 0.1748, 0.8385, 0.9992], ["Si", 0.0059, 0.0035, 0.0003], ["Si", 0.1719, 0.3343, 0.0009], ["Si", 0.3367, 0.6689, 0.0005], ["Si", 0.3386, 0.1694, 0.0007], ["Si", 0.507, 0.5012, 0.0006], ["Si", 0.6719, 0.8367, 0.001], ["Si", 0.5046, 0.9994, 0.9993], ["Si", 0.677, 0.3382, 0.9984], ["Si", 0.8374, 0.6711, 0.0003], ["Si", 0.8406, 0.1681, 0.9999], ["C", 0.1702, 0.6702, 0.0143], ["C", 0.3399, 0.0034, 0.0141], ["C", 0.1706, 0.1683, 0.0146], ["C", 0.3382, 0.5014, 0.0136], ["C", 0.5038, 0.834, 0.0146], ["C", 0.5072, 0.3339, 0.0141], ["C", 0.6701, 0.669, 0.0148], ["C", 0.8402, 0.0033, 0.0147], ["C", 0.6725, 0.1686, 0.0124], ["C", 0.8396, 0.5043, 0.0139], ["C", 0.0063, 0.8371, 0.0131], ["C", 0.0049, 0.334, 0.0145], ["Si", 0.1667, 0.6676, 0.0562], ["Si", 0.3349, 0.0007, 0.0561], ["Si", 0.1665, 0.1667, 0.0566], ["Si", 0.3342, 0.5004, 0.0562], ["Si", 0.5003, 0.833, 0.0563], ["Si", 0.5017, 0.3329, 0.0561], ["Si", 0.6666, 0.6668, 0.0565], ["Si", 0.835, 0.0011, 0.0565], ["Si", 0.6674, 0.1671, 0.0556], ["Si", 0.8344, 0.5009, 0.056], ["Si", 0.0011, 0.8339, 0.056], ["Si", 0.0006, 0.3328, 0.0564], ["C", 0.1667, 0.5, 0.0702], ["C", 0.3333, 0.8333, 0.0702], ["C", 0.1667, 1.0, 0.0702], ["C", 0.3333, 0.3333, 0.0702], ["C", 0.5, 0.6667, 0.0702], ["C", 0.5, 0.1667, 0.0702], ["C", 0.6667, 0.5, 0.0702], ["C", 0.8333, 0.8333, 0.0702], ["C", 0.6667, 1.0, 0.0702], ["C", 0.8333, 0.3333, 0.0702], ["C", 0.0, 0.6667, 0.0702], ["C", 0.0, 0.1667, 0.0702], ["Si", 0.1667, 0.5, 0.1125], ["Si", 0.3333, 0.8333, 0.1125], ["Si", 0.1667, 1.0, 0.1125], ["Si", 0.3333, 0.3333, 0.1125], ["Si", 0.5, 0.6667, 0.1125], ["Si", 0.5, 0.1667, 0.1125], ["Si", 0.6667, 0.5, 0.1125], ["Si", 0.8333, 0.8333, 0.1125], ["Si", 0.6667, 1.0, 0.1125], ["Si", 0.8333, 0.3333, 0.1125], ["Si", 0.0, 0.6667, 0.1125], ["Si", 0.0, 0.1667, 0.1125], ["C", 0.1667, 0.6667, 0.1266], ["C", 0.3333, 0.0, 0.1266], ["C", 0.1667, 0.1667, 0.1266], ["C", 0.3333, 0.5, 0.1266], ["C", 0.5, 0.8333, 0.1266], ["C", 0.5, 0.3333, 0.1266], ["C", 0.6667, 0.6667, 0.1266], ["C", 0.8333, 0.0, 0.1266], ["C", 0.6667, 0.1667, 0.1266], ["C", 0.8333, 0.5, 0.1266], ["C", 0.0, 0.8333, 0.1266], ["C", 0.0, 0.3333, 0.1266], ["Si", 0.1667, 0.6667, 0.1687], ["Si", 0.3333, 0.0, 0.1687], ["Si", 0.1667, 0.1667, 0.1687], ["Si", 0.3333, 0.5, 0.1687], ["Si", 0.5, 0.8333, 0.1687], ["Si", 0.5, 0.3333, 0.1687], ["Si", 0.6667, 0.6667, 0.1687], ["Si", 0.8333, 0.0, 0.1687], ["Si", 0.6667, 0.1667, 0.1687], ["Si", 0.8333, 0.5, 0.1687], ["Si", 0.0, 0.8333, 0.1687], ["Si", 0.0, 0.3333, 0.1687], ["C", 1.0, 0.5, 0.1827], ["C", 0.1667, 0.8333, 0.1827], ["C", 0.0, 0.0, 0.1827], ["C", 0.1667, 0.3333, 0.1827], ["C", 0.3333, 0.6667, 0.1827], ["C", 0.3333, 0.1667, 0.1827], ["C", 0.5, 0.5, 0.1827], ["C", 0.6667, 0.8333, 0.1827], ["C", 0.5, 1.0, 0.1827], ["C", 0.6667, 0.3333, 0.1827], ["C", 0.8333, 0.6667, 0.1827], ["C", 0.8333, 0.1667, 0.1827], ["Si", 1.0, 0.5, 0.2249], ["Si", 0.1667, 0.8333, 0.2249], ["Si", 0.0, 0.0, 0.2249], ["Si", 0.1667, 0.3333, 0.2249], ["Si", 0.3333, 0.6667, 0.2249], ["Si", 0.3333, 0.1667, 0.2249], ["Si", 0.5, 0.5, 0.2249], ["Si", 0.6667, 0.8333, 0.2249], ["Si", 0.5, 1.0, 0.2249], ["Si", 0.6667, 0.3333, 0.2249], ["Si", 0.8333, 0.6667, 0.2249], ["Si", 0.8333, 0.1667, 0.2249], ["C", 0.1667, 0.6667, 0.239], ["C", 0.3333, 0.0, 0.239], ["C", 0.1667, 0.1667, 0.239], ["C", 0.3333, 0.5, 0.239], ["C", 0.5, 0.8333, 0.239], ["C", 0.5, 0.3333, 0.239], ["C", 0.6667, 0.6667, 0.239], ["C", 0.8333, 0.0, 0.239], ["C", 0.6667, 0.1667, 0.239], ["C", 0.8333, 0.5, 0.239], ["C", 0.0, 0.8333, 0.239], ["C", 0.0, 0.3333, 0.239], ["H", 0.1667, 0.6667, 0.2629], ["H", 0.3333, 0.0, 0.2629], ["H", 0.1667, 0.1667, 0.2629], ["H", 0.3333, 0.5, 0.2629], ["H", 0.5, 0.8333, 0.2629], ["H", 0.5, 0.3333, 0.2629], ["H", 0.6667, 0.6667, 0.2629], ["H", 0.8333, 0.0, 0.2629], ["H", 0.6667, 0.1667, 0.2629], ["H", 0.8333, 0.5, 0.2629], ["H", 0.0, 0.8333, 0.2629], ["H", 0.0, 0.3333, 0.2629], ["N", 0.4206, 0.8634, 0.7596], ["N", 0.1788, 0.3365, 0.96], ["N", 0.6928, 0.2239, 0.7039], ["N", 0.2374, 0.0256, 0.9075], ["N", 0.1505, 0.1353, 0.7046], ["N", 0.4331, 0.0948, 0.7376], ["N", 0.293, 0.6316, 0.8564], ["Si", 0.0794, 0.9447, 0.7236], ["Si", 0.6596, 0.9825, 0.8324], ["N", 0.9437, 0.6338, 0.7785], ["Si", 0.6638, 0.8435, 0.8925], ["N", 0.8105, 0.8267, 0.9094], ["Si", 0.0867, 0.6402, 0.7282], ["N", 0.064, 0.3189, 0.8582], ["N", 0.1566, 0.5883, 0.7571], ["N", 0.614, 0.6516, 0.702], ["Si", 0.0056, 0.2844, 0.7769], ["Si", 0.3208, 0.6286, 0.6952], ["Si", 0.3093, 0.7865, 0.84], ["Si", 0.843, 0.6921, 0.8976], ["Si", 0.1413, 0.6524, 0.662], ["Si", 0.4169, 0.4919, 0.7843], ["Si", 0.3586, 0.3366, 0.9461], ["Si", 0.6928, 0.5634, 0.8318], ["N", 0.132, 0.2727, 0.7547], ["Si", 0.3684, 0.9118, 0.7279], ["N", 0.8863, 0.3444, 0.9082], ["Si", 0.8097, 0.5308, 0.7511], ["N", 0.8406, 0.6825, 0.8586], ["N", 0.6703, 0.9601, 0.7945], ["N", 0.6288, 0.3031, 0.6491], ["N", 0.7722, 0.668, 0.7496], ["N", 0.0045, 0.0023, 0.8515], ["N", 0.544, 0.5055, 0.8573], ["Si", 0.5285, 0.5165, 0.8948], ["Si", 0.8068, 0.0471, 0.7696], ["Si", 0.6805, 0.5085, 0.9473], ["Si", 0.1736, 0.5067, 0.9472], ["Si", 0.4739, 0.4793, 0.7176], ["N", 0.5195, 0.4956, 0.6493], ["N", 0.6894, 0.5391, 0.9104], ["N", 0.0134, 0.7182, 0.9005], ["Si", 0.3144, 0.7002, 0.7757], ["N", 0.479, 0.9362, 0.839], ["N", 0.3122, 0.4684, 0.7034], ["Si", 0.854, 0.8579, 0.8423], ["Si", 0.3818, 0.0974, 0.7754], ["N", 0.1055, 0.786, 0.6519], ["Si", 0.161, 0.1514, 0.6657], ["N", 0.6972, 0.8636, 0.9631], ["N", 0.6191, 0.802, 0.6511], ["N", 0.7983, 0.7512, 0.8099], ["N", 0.8169, 0.6782, 0.962], ["Si", 0.8254, 0.8343, 0.9468], ["Si", 0.0995, 0.1105, 0.7747], ["Si", 0.3427, 0.8315, 0.9461], ["N", 0.4024, 0.3442, 0.9102], ["N", 0.1761, 0.8428, 0.7255], ["N", 0.3141, 0.6666, 0.9622], ["N", 0.9072, 0.4969, 0.7255], ["Si", 0.1533, 0.2987, 0.7175], ["N", 0.7104, 0.3674, 0.9595], ["N", 0.009, 0.0028, 0.9581], ["Si", 0.9966, 0.3221, 0.6643], ["Si", 0.1994, 0.0139, 0.9445], ["N", 0.9269, 0.8387, 0.7021], ["Si", 0.3893, 0.3879, 0.8369], ["N", 0.1815, 0.8184, 0.8566], ["N", 0.0433, 0.1892, 0.9056], ["N", 0.5118, 0.1625, 0.8019], ["Si", 0.9678, 0.825, 0.6653], ["N", 0.8099, 0.6951, 0.6498], ["Si", 0.8504, 0.3607, 0.832], ["N", 0.2845, 0.4351, 0.8147], ["N", 0.5113, 0.4782, 0.9624], ["Si", 0.3323, 0.6498, 0.8935], ["Si", 0.6055, 0.3429, 0.7944], ["Si", 0.0627, 0.5845, 0.7904], ["N", 0.4338, 0.4322, 0.7519], ["N", 0.7041, 0.8734, 0.8542], ["N", 0.3177, 0.1728, 0.9622], ["N", 0.3298, 0.1964, 0.6509], ["N", 0.3151, 0.7988, 0.909], ["N", 0.5317, 0.0129, 0.6518], ["Si", 0.5712, 0.26, 0.7251], ["Si", 0.855, 0.3496, 0.9432], ["N", 0.2042, 0.8676, 0.9605], ["Si", 0.8623, 0.3085, 0.7222], ["N", 0.8267, 0.1981, 0.6505], ["N", 0.9592, 0.1172, 0.7927], ["N", 0.5158, 0.3529, 0.7015], ["N", 0.2728, 0.2427, 0.8589], ["Si", 0.5374, 0.1237, 0.8402], ["N", 0.5062, 0.9746, 0.961], ["N", 0.3251, 0.6935, 0.6517], ["N", 0.661, 0.363, 0.7571], ["N", 0.2513, 0.1204, 0.7855], ["N", 0.7213, 0.8972, 0.7437], ["N", 0.0017, 0.3069, 0.7022], ["N", 0.4884, 0.1801, 0.8693], ["N", 0.006, 0.9356, 0.7588], ["N", 0.8432, 0.1674, 0.9592], ["Si", 0.007, 0.67, 0.8619], ["N", 0.0059, 0.4066, 0.8034], ["N", 0.5244, 0.443, 0.8061], ["N", 0.4373, 0.8209, 0.7017], ["N", 0.0119, 0.4795, 0.9622], ["N", 0.1901, 0.4976, 0.9102], ["N", 0.7271, 0.1749, 0.8377], ["N", 0.1593, 0.6165, 0.6972], ["Si", 0.0103, 0.1663, 0.9418], ["Si", 0.5707, 0.8384, 0.7678], ["Si", 0.1585, 0.4722, 0.8362], ["Si", 0.1946, 0.8521, 0.8943], ["Si", 0.6711, 0.1832, 0.666], ["Si", 0.0869, 0.1672, 0.8648], ["N", 0.0235, 0.4851, 0.6485], ["N", 0.5031, 0.6675, 0.9006], ["Si", 0.7591, 0.7753, 0.7236], ["Si", 0.3583, 0.1915, 0.8853], ["N", 0.6589, 0.9789, 0.9089], ["Si", 0.4941, 0.8488, 0.6652], ["Si", 0.0317, 0.3463, 0.8946], ["N", 0.4551, 0.6682, 0.7802], ["N", 0.8496, 0.2195, 0.7553], ["N", 0.1258, 0.2852, 0.6504], ["N", 0.0303, 0.9932, 0.6493], ["Si", 0.6426, 0.6609, 0.6643], ["Si", 0.6647, 0.9917, 0.9445], ["N", 0.7395, 0.4293, 0.8205], ["Si", 0.497, 0.3345, 0.6639], ["N", 0.9922, 0.5155, 0.8488], ["N", 0.2244, 0.7056, 0.8066], ["Si", 0.8908, 0.7673, 0.7779]]}, "definitions": "The barrier for holes is the channel's valence edge less the insulator's, and that for electrons is the insulator's conduction edge less the channel's. By our own rule, the glass's valence edge passes over one filled level for every 20 anions, which in oxides usually puts it 0.2 to 0.7 eV under the highest, and with nitrogen can put it further. Its conduction edge passes over up to as many empty levels that are spread over fewer than ten atoms.", "run_times": ["r²SCAN and HSE06 on the channel's crystal (8 atoms): 8 s on 16 vCPUs (Intel Xeon).", "melt, quench and vibrations of the glass with PET-MAD, 6 runs (133 atoms): 1,193 to 2,616 s each on 4 vCPUs (AMD EPYC, Intel Xeon).", "r²SCAN relaxation of the glass in the DFT code, 4 runs (133 atoms): 79 to 290 s each on 16 vCPUs (AMD EPYC, Intel Xeon).", "levels of the glass in the DFT code, once with HSE06 and twice with dielectric-dependent PBE0, 4 runs (133 atoms): 159 to 554 s each on 16 vCPUs (AMD EPYC).", "r²SCAN relaxation of the glass in the DFT code, with no result, 2 runs: 426 to 489 s each on 16 vCPUs (AMD EPYC, Intel Xeon).", "melt and quench of the insulator on the channel with PET-MAD, 10 runs (302 atoms): 826 to 3,247 s each on 16 vCPUs (AMD EPYC, Intel Xeon).", "r²SCAN relaxation of the stack in the DFT code, 10 runs (398 atoms): 139 to 497 s each on 16 vCPUs (AMD EPYC, Intel Xeon)."]}